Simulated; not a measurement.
{"formula": "Tb2S3", "space_group": "Pnma", "property": "point defect", "of": {"defect": "Hf on Tb's site", "site": ["Tb", "4c", 0.01, 0.25, 0.1866]}, "method": {"name": "r²SCAN supercell at one k-point, searched from several starting structures in PBEsol, corrected for its size, and set against HSE06's band edges", "program": "VASP 6.6.1, with our DFT code for the band edges and the permittivity, and pydefect 0.10.1 for the correction"}, "notes": ["Charges from +1 to −1 were calculated, in a supercell of 60 atoms whose images lie 10.5 Å apart. There, at one mean-value k-point, away from Γ, VASP relaxed eleven defect structures with PBEsol, and then, with r²SCAN, the best at each charge that the defect held. A relaxation stops, often at its first step in the second functional, once it is predicted to gain under 4 meV more in the first or 8 meV in the second, and that gain is counted. One that runs out of steps may have up to 50 meV left. The size correction (after Kumagai and Oba) uses a static permittivity of 16.9 to 18.4 by axis. Of two sites it is on the one that is lowest at a charge of +1, by 0.35 eV in PBEsol. Its other charges were started only there, and on another site its levels may differ.", "Aligned by the mean electrostatic potential, HSE06's valence-band top lies 0.35 eV below r²SCAN's, and its conduction-band bottom 0.08 eV above r²SCAN's, whose gap is 0.90 eV with the supercell's settings. The 4f electrons of Tb are held in the core, so any band edge, level or trapping that they would bring is left out. Unless it is said below, a deep level stays put while those edges move, so its depth changes by that edge's shift.", "Only the nearest neighbours are listed, so longer bonds may be left out.", "The remaining notes are on the crystal's structure and ground state.", "Tb is calculated as trivalent, with its 4f electrons held in the core, so their moment and levels are left out. Its PAW file is pslibrary's, regenerated with an added f projector that was set by agreement with VASP."], "caution": "Some of these results are doubtful; see the notes after them.", "values": {"host_band_gap_eV": 1.32, "stable_charges": [1, 0], "transition_levels": [{"charges": "+1/0", "above_valence_band_eV": 1.3, "below_conduction_band_eV": 0.02, "kind": "shallow donor"}], "formation_energy_with_fermi_level_at_valence_band_top_eV": {"+1": -1.34, "0": -0.04}, "formation_energy_with_fermi_level_in_mid_gap_eV": -0.68, "growth_for_these_energies": {"favours_the_defect": "most", "chemical_potentials_from_elements_at_0_K_eV": {"Hf": -1.27, "Tb": -2.86}, "in_equilibrium_with": ["solid HfS from the Materials Project", "solid TbHf₄S₈ (structure by analogy)"]}}, "structure": {"cell": {"a": 10.676, "b": 3.886, "c": 10.503}, "sites": [["Tb", "4c", 0.01, 0.25, 0.1866], ["Tb", "4c", 0.1919, 0.25, 0.504], ["S", "4c", 0.1193, 0.25, 0.9444], ["S", "4c", 0.2724, 0.25, 0.1961], ["S", "4c", 0.454, 0.25, 0.8731]], "relaxed_in": "r²SCAN", "starting_structure": "a calculated one from the Materials Project"}, "ground_state": {"method": "r²SCAN", "program": "our DFT code", "energy_above_hull_meV_per_atom": 0, "magnetic_order_without_4f_moments": "none"}, "notes_on_the_results": {"notes": ["The level (+1/0) is shallow: no deeper state of its electron was found by a search that began in PBEsol, and a hydrogen-like model with a calculated band mass of 0.45 free-electron masses binds it by roughly 0.02 eV.", "At a charge of +1, it has 7 S at 2.60 to 2.72 Å, where Tb had 7 S at 2.75 to 2.82 Å.", "Where Hf has a partly filled d or f shell, its levels are less sure, since r²SCAN misplaces such a shell. At a charge of −1 the extra electrons spread widely from each of the search's usual starting structures that settled in PBEsol, whose conduction band lies too low. So four distorted starting structures were relaxed again at a k-point where that band lies 0.85 eV higher. None gave a settled structure with those electrons localised in the gap. A DX centre isn't ruled out.", "When neutral it costs about nothing, so it mixes freely with the host.", "The remaining notes are on the crystal's structure and ground state.", "At its size, the gap in r²SCAN is typically 20 to 40% too narrow, by our tests, and can be under half the real one."], "on_the_method": {"known_error": "Twenty donors' levels were 0.15 eV from measured ones on average, but the seven deeper than 0.1 eV were 0.4 off and the worst 1.4; formation energies were 0.5 eV off for Schottky and Frenkel pairs, nearly all in halides, and a like calculation of neutral oxygen vacancies was 0.8 eV off."}}, "run_times": {"this_property": ["Our DFT code, r²SCAN single point (20 atoms, 24 k-points): 10 s on 4 vCPUs (AMD EPYC).", "Our DFT code, HSE06 single point (20 atoms, 32 k-points): 84 s on 32 vCPUs (AMD EPYC).", "Our DFT code, r²SCAN single point with band energies (20 atoms, 48 k-points, bands at 4 k-points): 20 s on 4 vCPUs (AMD EPYC).", "Our DFT code, r²SCAN DFPT Γ-point phonons, permittivity and Born charges with their ground state (20 atoms, 72 k-points, 432-point k-mesh for the field's response in a reduced basis): 13 min on 16 vCPUs (AMD EPYC).", "pydefect, finite-size charge corrections, 10 runs: 3 s each on 4 vCPUs (AMD EPYC), summing to 30 s.", "Its runs, timed or not, include those on the perfect crystal, and any on an element, but not those behind its hull of competing phases."]}}